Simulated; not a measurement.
{"formula": "Sr2MgWO6", "space_group": "P2_1/c", "property": "electric field gradients and quadrupole couplings", "method": {"name": "r²SCAN", "program": "dft", "known_error": "In our tests on 74 crystals, 83 quadrupole couplings of various elements lay typically 10% from the measured ones, and within 25% four times in five, though small ones can be far off."}, "notes": ["The gradients are for atoms at rest. Vzz is the tensor's principal value of largest size. A coupling is the size of eQVzz/h, for the isotope's tabulated quadrupole moment Q (Stone, IAEA, INDC(NDS)-0833, 2021). A site's number counts its element's sites in the structure's order.", "Spin–orbit coupling is left out, which can move the gradients at and beside W. In our tests it moved some heavy elements' by next to nothing, and Bi's in Bi₂Se₃ by over half.", "We haven't compared a gradient at W with measurement, so the known error doesn't cover it.", "The remaining notes are on the crystal's structure and ground state.", "In a wide-gap oxide of Ti, V, Nb, Ta, Mo or W, the gap in r²SCAN is typically 0 to 15% below the measured edge of absorption, by our tests."], "caution": "Some of these results are doubtful; see the notes after them.", "values": {"sites": {"Sr": {"Vzz_1e21_V_per_m2": -2.55, "asymmetry": 0.1, "isotope": "87Sr", "quadrupole_coupling_size_MHz": 18.8, "highest_NQR_line_MHz": 3.13}, "Mg": {"Vzz_1e21_V_per_m2": 0.092, "asymmetry": 0.63, "Vzz_axis": "at 43° to its shortest bond (to O)", "isotope": "25Mg", "quadrupole_coupling_size_MHz": 0.442, "highest_NQR_line_MHz": 0.124}, "W": {"Vzz_1e21_V_per_m2": 1.47, "asymmetry": 0.45}, "O1": {"Vzz_1e21_V_per_m2": -0.79, "asymmetry": 0.92, "isotope": "17O", "quadrupole_coupling_size_MHz": 0.486, "highest_NQR_line_MHz": 0.13}, "O2": {"Vzz_1e21_V_per_m2": 0.74, "asymmetry": 0.55, "isotope": "17O", "quadrupole_coupling_size_MHz": 0.458, "highest_NQR_line_MHz": 0.131}, "O3": {"Vzz_1e21_V_per_m2": 0.76, "asymmetry": 0.54, "isotope": "17O", "quadrupole_coupling_size_MHz": 0.472, "highest_NQR_line_MHz": 0.135}}}, "structure": {"cell": {"a": 5.612, "b": 5.587, "c": 9.68, "beta": 125.38}, "sites": [["Sr", "4e", 0.2519, 0.0081, 0.7498], ["Mg", "2a", 0, 0, 0], ["W", "2d", 0.5, 0, 0.5], ["O", "4e", 0.2122, 0.003, 0.2593], ["O", "4e", 0.2718, 0.7292, 0.0242], ["O", "4e", 0.2966, 0.246, 0.0244]], "relaxed_in": "r²SCAN", "starting_structure": "a calculated one from the Alexandria database"}, "ground_state": {"method": "r²SCAN", "program": "dft", "energy_above_hull_meV_per_atom": 0, "magnetic_order": "none"}, "notes_on_the_results": {"notes": ["Where the asymmetry is near 1, Vzz's sign and axis say little."]}, "run_times": {"this_property": ["r²SCAN single point with electric field gradients (20 atoms, 150 k-points): 7 s on 16 vCPUs (AMD EPYC)."]}}